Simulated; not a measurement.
{"formula": "Co3PdPt4", "space_group": "Cmmm", "property": "magnetocrystalline anisotropy and orbital moments", "method": {"name": "r²SCAN with spin–orbit coupling, in the projected form, by second variation, summed by tetrahedra", "program": "dft", "known_error": "On 20 ferromagnetic metals in our tests, given their measured structures and orders, it had the measured easy direction for 16 and the anisotropy constant within a factor of two for 10, but another order can reverse its sign. r²SCAN has no unique form for spins that can tilt. On 60 random magnets with small cells, in the DFT code but with smearing, older PAW data and coarser k-meshes, the spin–orbit part in its multicollinear form, which we trust less, differed from the projected form's by a median of 21%, and had the other sign for 6. In the projected form, second variation came within 10% of self-consistent runs for 56 of the 58 of those that had both."}, "notes": ["The anisotropy field is 2K/M, the magnetic hardness is √(K/μ₀M²), and the bound on the energy product is for a coercivity as large as that field.", "With so heavy an element, second variation can be a third off a self-consistent result.", "The anisotropy is for 0 K, and includes the dipolar energy. We haven't tested the orbital moments against measurements.", "An element's sites are numbered as they come in the structure.", "The remaining notes are on the crystal's structure and ground state.", "r²SCAN puts the magnetic metals Cr, Fe and Co too low in energy beside many of their compounds, so one that has been made can seem unstable, most of all where that element is among its competing phases.", "r²SCAN can give a metal moments that are too large, or that the real one lacks, and can choose the wrong order."], "structure": {"cell": {"a": 7.576, "b": 7.731, "c": 3.806}, "sites": [["Co", "2a", 0, 0, 0], ["Co", "4j", 0, 0.2485, 0.5], ["Pd", "2b", 0.5, 0, 0], ["Pt", "4e", 0.25, 0.25, 0], ["Pt", "4h", 0.2379, 0, 0.5]], "relaxed_in": "r²SCAN", "starting_structure": "a calculated one from the Open Quantum Materials Database"}, "values": {"anisotropy_constant_MJ_per_m3": 4.95, "anisotropy_energy_meV_per_magnetic_atom": 1.1, "easy_axis": "a", "hard_axis": "b", "direction_is_clear_of_the_k_point_error": true, "anisotropy_field_T": 15, "magnetic_hardness_parameter": 2.92, "bound_on_the_energy_product_kJ_per_m3": 145, "spin_magnetisation_T": 0.85, "orbital_moments_μB": {"spins along a": {"Co1": 0.095, "Co2": 0.11, "Pd": -0.002, "Pt1": 0.085, "Pt2": 0.09}, "spins along c": {"Co1": 0.072, "Co2": 0.07, "Pd": 0.003, "Pt1": 0.095, "Pt2": 0.083}}}, "ground_state": {"method": "r²SCAN", "program": "dft", "energy_above_hull_meV_per_atom": 19, "magnetic_order": "ferromagnetic"}, "notes_on_the_results": {"notes": ["Spin–orbit coupling is added to the collinear state by second variation. In r²SCAN the spin moments within atomic spheres are Co1 2.23, Co2 2.24, Pd 0.34, Pt1 0.36, Pt2 0.38 μB. The magnetic atoms are taken to be those of Co1 and Co2.", "The easiest direction is a. Spins along c cost 1.15 meV per magnetic atom more, and along b, the hardest, 1.60. The barrier between the first two is K = 4.95 MJ/m³, to within about 0.33 from the k-points and how they are summed.", "In meV per magnetic atom, the energy along c less that along a is made of +1.22 from spin–orbit coupling in second variation with smearing, −0.06 from removing the smearing and −0.02 from the dipolar fields between the atoms (without a sample's shape). Half the change in each element's spin–orbit energy is Co +0.30, Pd −0.39, Pt +1.41. That splits what two elements cause together equally between them, and would add up to the first part if second order were exact.", "Orbital moments are means over a site's atoms, projected on orthogonalised (Löwdin) atomic orbitals, in second variation, and positive where parallel to the atom's spin.", "The dipolar part is summed over the spin density of the run without spin–orbit coupling. It leaves out each atom's field on itself, taking an atom to be all the points that lie nearest to it. With touching spheres as the atoms, it would be −0.01 meV per magnetic atom, in place of −0.02.", "In its projected form, r²SCAN sees the spin density only along the direction that is being tested, so a tilt of the spins away from that direction has no exchange field.", "The finest k-mesh has 3,456 points. The directions' energies are summed on it by tetrahedra, which have no smearing but converge more slowly with the k-mesh. The density, the spin and orbital moments and the elements' shares have a Gaussian smearing of 0.1 eV. The PAW data and the cutoff, of 627 eV, are the defaults of the DFT code."]}, "run_times": {"this_property": ["r²SCAN single point (8 atoms, 432 k-points, spin-polarised): 21 s on 8 vCPUs (Intel Xeon).", "NumPy and SciPy, dipolar sum over the spin density: 2 s on 8 vCPUs (Intel Xeon).", "r²SCAN single point with force-theorem magnetic anisotropy, continued from the converged state (8 atoms, 432 k-points, 3,456-point k-mesh for the non-self-consistent bands, spin-polarised): 2.4 min on 8 vCPUs (Intel Xeon).", "Together these used 22 vCPU-minutes."]}}